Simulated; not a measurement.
{"property": "binding energies and charge levels of a defect pair", "host": "SiGe, ordered as zinc blende (the real alloy is random)", "formula": "SiGe", "space_group": "F-43m", "defect": "P on a site of Si next to an interstitial H", "symbol": "P_Si–H_i", "method": "The defects' values and the gaps are calculated by DFT, and not measured. The main ones are the hybrid HSE06's, with r²SCAN's beside them where those were obtained. The program is the DFT code, a plane-wave PAW code, at 420 eV, with one mean-value k-point in each supercell. In every functional the cell is held at r²SCAN's lattice, and the host's sites and the distances between them are r²SCAN's. At each charge r²SCAN relaxed many starts in the small cell (sites, bonds made or broken, spins and random moves), and the best of those in the main cell. HSE06 then relaxed the best few at the charges that might be stable, with further starts where a carrier might settle on one atom. In the main cell the lowest states' energies add r²SCAN's change from that k-point to a 2×2×2 mesh. Charged cells have Kumagai and Oba's correction (Phys. Rev. B 89, 195205), by our own code, with the static permittivity. Band edges are the perfect crystal's in the same functional, a hybrid's from a coarse mesh plus r²SCAN's change to a fine one, and they aren't shifted to the measured gap. As a check of the size, r²SCAN's lowest structures were relaxed again in the large cell. There is no spin–orbit coupling, dispersion term or vibrational energy. Each run's spin is collinear and fixed. Open shells with no net spin were tried only on dangling bonds in a covalent crystal, or where some moments had turned over by themselves. Holes on separate anions were mostly tried only with parallel spins, so their net spin is undecided.", "known_error": "Against 60 measured levels of pairs, most of them in Si and none a deep one in an oxide, this method's HSE06 missed by 0.09 eV on average and by at most 0.42, so close levels or spins may be in the wrong order, and 14 of the 60 came out metastable or at or beyond a band's edge. Against 18 measured binding energies HSE06 missed by 0.21 eV on average and by at most 0.74, nearly always binding too strongly. Other functionals' values weren't checked against measurements. Levels in wide-gap oxides and nitrides are probably less sure, since they move with the share of exact exchange. The large cell moved about 95% of r²SCAN's levels and bindings by 0.09 eV or less, though it tends to move a layered host's further. Searching 61 defects again, with three times the random moves, found a lower state in HSE06 for 5 of them, by 0.2 to 0.5 eV, and at 7 of 183 stable charges.", "definitions": "The two parts are nearest neighbours of their kinds of site, and an interstitial lies beside its partner or on an atom beside it. A binding energy is the separate parts' energy less the pair's, so it's positive where they attract. At a fixed charge the parts share it in the cheapest way that their counted states allow, which may leave a hole (h⁺) or an electron (e⁻) to the crystal. At a given Fermi level each has its own stable charge, and electrons come and go at that level. A neutral defect is the lowest of its neutral state and its charged ones with their carriers given to the crystal, at the band's edge or self-trapped. Each charge has the lowest sites, shape and spin that were found for it, so a level may join states on unlike sites. Levels are thermodynamic. Stable charges, structures and unlabelled values are HSE06's. A level at or just beyond an edge is of a localised state, and may lie inside the real gap, above all where HSE06's is too narrow. Another functional's values are for the same charges, from its own valence band, and may lie outside its own gap. They're left out where no such state was obtained in it, or its lowest isn't counted. A state isn't counted if a carrier has over 30% of its weight spread on the far half of the atoms, so shallow, hydrogen-like levels are missing, and such a donor or acceptor shows as charged across the gap. Nor is one in which the host breaks down at an extreme charge, by joining its anions with more holes than the parts bring or by further atoms leaving their sites, though most that have a milder charge's shape do count, as do most pairs with v_O at +2. Such states weren't searched in full. A state's energy is its cell's less the perfect cell's, with its electrons exchanged at the valence band's top and no reservoir for its atoms. Its nearest atoms are in Å from its middle. An atom's moment is the spin in its share of the cell, which can be a neighbour's dangling bond's. A small v is a vacancy.", "notes_with_values_in_HSE06_unless_they_name_another_method": ["Some of these results are doubtful; see the notes after them."], "band_gap_eV": {"HSE06": 1.1, "r2SCAN": 0.77}, "binding_energies": {"at_fixed_charge": [{"reaction": "P_Si(+1) + H_i(+1) → P_Si–H_i(+2)", "binding_eV": {"HSE06": -0.34, "r2SCAN": -0.33, "r2SCAN_in_the_large_cell": -0.33}}, {"reaction": "P_Si(+1) + H_i(-1) → P_Si–H_i(0)", "binding_eV": {"HSE06": 0.43, "r2SCAN": 0.44, "r2SCAN_in_the_large_cell": 0.44}}], "by_fermi_level_in_HSE06": [{"fermi_level": "the valence band's top", "reaction": "P_Si(+1) + H_i(+1) → P_Si–H_i(+2)", "binding_eV": {"HSE06": -0.34}}, {"fermi_level": "mid-gap", "reaction": "P_Si(+1) + H_i(-1) → P_Si–H_i(0)", "binding_eV": {"HSE06": 0.43}}, {"fermi_level": "the conduction band's bottom", "reaction": "P_Si(+1) + H_i(-1) → P_Si–H_i(0)", "binding_eV": {"HSE06": 0.43}}], "between_neutral_defects_in_HSE06": {"binding_eV": {"HSE06": 1.34}, "with_their_carriers_in_the_crystal": ["P_Si(+1)"]}}, "stable_charges_in_HSE06": [2, 0], "charge_transition_levels": [{"transition": "(+2/0)", "above_valence_band_eV": {"HSE06": 0.11, "r2SCAN": -0.09, "r2SCAN_in_the_large_cell": -0.09}, "below_conduction_band_in_HSE06_eV": 0.99}], "levels_of_metastable_charges_between": [{"transition": "(+2/+1)", "above_valence_band_eV": {"HSE06": 0.21}, "below_conduction_band_in_HSE06_eV": 0.88}, {"transition": "(+1/0)", "above_valence_band_eV": {"HSE06": 0.0}, "below_conduction_band_in_HSE06_eV": 1.09}], "parts_alone": {"P_Si": {"stable_charges_in_HSE06": [1], "charge_transition_levels": []}, "H_i": {"stable_charges_in_HSE06": [1, -1], "charge_transition_levels": [{"transition": "(+1/-1)", "above_valence_band_eV": {"HSE06": 0.49, "r2SCAN": 0.29, "r2SCAN_in_the_large_cell": 0.29}, "below_conduction_band_in_HSE06_eV": 0.6}], "levels_of_metastable_charges_between": [{"transition": "(+1/0)", "above_valence_band_eV": {"HSE06": 0.8, "r2SCAN": 0.55, "r2SCAN_in_the_large_cell": 0.52}, "below_conduction_band_in_HSE06_eV": 0.3}, {"transition": "(0/-1)", "above_valence_band_eV": {"HSE06": 0.19, "r2SCAN": 0.03, "r2SCAN_in_the_large_cell": 0.06}, "below_conduction_band_in_HSE06_eV": 0.91}]}}, "states": [{"method": "HSE06, with r²SCAN's change to the finer mesh in its energy", "charge": 2, "stable_for_fermi_levels_eV": [0.0, 0.11], "net_spin_μB": 0, "structure": "One H lies between the sites, with 1 Si at 1.59 Å and 1 Ge at 1.67 Å. One P lies on a 4-fold site of Si, with 4 Ge at 2.37 to 2.42 Å and 1 H at 2.98 Å. Those two atoms are 2.98 Å apart. Of the host's other atoms, these have drawn apart: Ge–Si from 2.40 to 3.23 Å.", "energy_eV": {"HSE06": -134.637}, "of_which_Kumagai_Oba_correction_eV": 0.382, "nearest_atoms": ["H 1.04 0.26 -1.03", "P -1.04 -0.26 1.03", "Si 2.02 -0.49 -2.03", "Ge 0.15 1.39 -0.18", "Ge -2.42 1.16 2.40", "Ge -2.38 -1.65 -0.44", "Ge 0.43 -1.65 2.37", "Ge 3.26 -1.71 -0.41", "Ge 0.40 -1.70 -3.27", "Si 1.83 2.57 1.05", "Si -1.07 2.58 -1.86", "Ge 3.23 1.17 -3.25"], "next_state_found": {"method": "HSE06, with r²SCAN's change to the finer mesh in its energy", "higher_by_eV": {"HSE06": 0.26}, "net_spin_μB": 0, "structure": "One H lies between the sites, with 1 P at 1.43 Å and 1 Ge at 1.96 Å. One P lies 0.40 Å from a 4-fold site of Si, with 1 H at 1.43 Å and 3 Ge at 2.39 to 2.40 Å. Those two atoms are 1.43 Å apart."}}, {"method": "HSE06, with r²SCAN's change to the finer mesh in its energy", "charge": 1, "stable_for_fermi_levels_eV": null, "net_spin_μB": 1, "structure": "One H lies between the sites, with 1 P at 1.51 Å and 1 Ge at 1.85 Å. One P lies 0.49 Å from a 4-fold site of Si, with 1 H at 1.51 Å and 3 Ge at 2.37 Å. Those two atoms are 1.51 Å apart. Its largest moments, in μB, are 0.31 on Ge, 0.21 on P and 0.14 on H.", "energy_eV": {"HSE06": -134.423}, "of_which_Kumagai_Oba_correction_eV": 0.099}, {"method": "HSE06, with r²SCAN's change to the finer mesh in its energy", "charge": 0, "stable_for_fermi_levels_eV": [0.11, 1.1], "net_spin_μB": 0, "structure": "One P lies 0.54 Å from a 4-fold site of Si, with 1 H at 1.49 Å and 4 Ge at 2.38 to 2.72 Å. One H lies between the sites, with 1 P at 1.49 Å, 3 Si at 2.58 Å and 6 Ge at 2.65 to 3.01 Å. Those two atoms are 1.49 Å apart.", "energy_eV": {"HSE06": -134.42}, "of_which_Kumagai_Oba_correction_eV": 0, "nearest_atoms": ["P 0.43 -0.43 0.43", "H -0.43 0.43 -0.43", "Ge -0.70 0.70 2.19", "Ge 2.19 0.70 -0.70", "Ge -0.70 -2.19 -0.70", "Si -2.05 2.05 0.74", "Si 0.74 2.05 -2.05", "Si -2.05 -0.74 -2.05", "Ge 2.00 -2.00 2.00", "Ge -3.42 0.64 -0.64", "Ge -0.64 3.42 -0.64", "Ge -0.64 0.64 -3.42"], "next_state_found": {"method": "HSE06, with r²SCAN's change to the finer mesh in its energy", "higher_by_eV": {"HSE06": 0.02}, "net_spin_μB": 0, "structure": "One H lies between the sites, with 1 Ge at 1.61 Å. One P lies on a 4-fold site of Si, with 4 Ge at 2.37 to 3.01 Å. Those two atoms are 4.62 Å apart."}}], "search": {"charges_tried": [-2, -1, 0, 1, 2, 3, 4], "r2SCAN_relaxations_in_the_small_cell": 369, "r2SCAN_relaxations_in_the_main_cell": 35, "HSE06_relaxations": 11}, "host_crystal": {"lattice": "relaxed in r²SCAN", "primitive_cell_Å": ["2.7725 -2.7725 0.0000", "-2.7725 0.0000 -2.7724", "2.7725 2.7725 0.0000"], "atoms_Å": ["Ge 2.7725 2.7725 0.0000", "Si 1.3863 -1.3863 -1.3862"], "static_permittivity_in_r2SCAN_xx_yy_zz": [13.0, 13.0, 13.0], "supercells": {"small": {"atoms": 64, "nearest_image_Å": 11.1}, "main": {"atoms": 216, "nearest_image_Å": 16.6, "matrix": [[3, 6, 3], [3, 0, 3], [3, 0, -3]], "k_point": [0.23, -0.23, -0.25]}, "large": {"atoms": 512, "nearest_image_Å": 22.2}}}, "notes_on_the_results": {"notes_with_values_in_HSE06_unless_they_name_another_method": ["P_Si–H_i(+2) is metastable: in r²SCAN the same atoms are 0.26 eV lower as another defect, which isn't counted and wasn't itself searched. There: One Ge lies on a 4-fold site of Si, with 1 P at 2.40 Å, 3 Ge at 2.45 to 2.46 Å and 1 H at 2.98 Å. One H lies between the sites, with 1 Si at 1.58 Å and 1 Ge at 1.67 Å. One P lies on a 4-fold site of Ge, with 3 Si at 2.34 to 2.35 Å and 1 Ge at 2.40 Å. Of the host's other atoms, these have drawn apart: Ge–Si from 2.40 to 3.22 Å.", "P_Si(+1) is metastable: in r²SCAN the same atoms are 0.15 eV lower as another defect, which isn't counted and wasn't itself searched. There: One P lies on a 4-fold site of Ge, with 3 Si at 2.35 Å and 1 Ge at 2.43 Å. One Ge lies on a 4-fold site of Si, with 1 P at 2.43 Å and 3 Ge at 2.45 to 2.46 Å. Those two atoms are 2.43 Å apart."]}, "run_times": ["search of many r²SCAN relaxations, four at a time, in the small cell, 11 runs (64 to 65 atoms): 797 to 1,258 s each on 16 vCPUs (AMD EPYC).", "r²SCAN relaxation, in the main cell, 36 runs: 5 to 11 s each on one H100.", "HSE06 band edges, in the primitive cell (2 atoms): 12 s on 32 vCPUs (AMD EPYC).", "r²SCAN band edges, in the primitive cell, 2 runs (2 atoms): 7 to 19 s each on 32 vCPUs (AMD EPYC).", "HSE06 relaxation, in the main cell, 12 runs: 10 to 30 s each on one H100.", "r²SCAN single point, in the main cell on 2×2×2 k-points, 17 runs: 7 to 14 s each on one H100.", "r²SCAN single point, in the main cell, 8 runs: 4 to 6 s each on one H100.", "r²SCAN relaxation, in the large cell, 3 runs: 13 to 15 s each on one H100."]}